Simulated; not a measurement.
{"formula": "Sr3GaP3", "space_group": "Cmce", "property": "refractive index and optical absorption", "method": {"name": "r²SCAN+rVV10 by independent particles, moved to HSE06's gap, without excitons, local fields, phonons or spin–orbit coupling", "program": "dft", "known_error": "In our tests on 54 crystals with direct gaps over 1.2 eV, it missed the refractive index measured below the gap by 3% on average, while Abbe numbers were about a quarter too high, and absorption near the edge was often only half the measured."}, "notes": ["The onsets share the error of HSE06's gap. In our tests on 150 semiconductors to which it gave 1 to 4 eV, HSE06 missed the measured gap by 0.3 eV on average, and was up to about 1 eV too narrow in ionic ones."], "caution": "Some of these results are doubtful; see the notes after them.", "structure": {"cell": {"a": 18.733, "b": 6.382, "c": 12.385}, "sites": [["Sr", "8f", 0, 0.1781, 0.1492], ["Sr", "16g", 0.1764, 0.1901, 0.8692], ["Ga", "8d", 0.4138, 0, 0], ["P", "8f", 0, 0.2042, 0.3983], ["P", "16g", 0.1588, 0.2044, 0.6199]], "relaxed_in": "r²SCAN+rVV10", "starting_structure": "a measured one from the Crystallography Open Database"}, "values": {"refractive_index_at_long_wavelengths": 2.78, "electronic_permittivity": 7.74, "refractive_index_at_589_nm": 3.27, "refractive_index_at_589_nm_by_polarisation": {"along a": 3.43, "along b": 3.15, "along c": 3.23}, "birefringence_at_long_wavelengths": 0.1, "birefringence_at_589_nm": 0.272, "abbe_number": null, "onset_of_direct_absorption_at_1_per_μm_eV": 1.75, "onset_above_band_gap_eV": 0.37, "onset_of_direct_absorption_at_10_per_μm_eV": 2.45, "direct_absorption_at_589_nm_per_μm": 4.2, "efficiency_of_an_ideal_solar_cell_0.5_μm_thick_by_direct_absorption_percent": 22.1}, "ground_state": {"method": "r²SCAN+rVV10", "program": "dft", "energy_above_hull_meV_per_atom": 0, "magnetic_order": "none"}, "notes_on_the_results": {"notes": ["Every transition is moved up by 0.40 eV, which makes the least direct gap 1.38 eV, as in HSE06. That is also its band gap.", "The transition across r²SCAN+rVV10's least direct gap, at Γ, is forbidden or nearly so: its Kane energy 2|p|²/m is under 0.01 eV. The first transition at that point whose mean Kane energy is 1 eV or more lies 1.02 eV higher.", "Direct absorption that is under 1 per μm, but can still matter in a thick piece, begins at the least direct gap of 1.38 eV.", "Some polarisation reaches 1 per μm at 1.72 eV, and at 1.95 eV all of them do, a spread of 0.23 eV. By axis, it is first reached at 1.95 eV along a, 1.76 eV along b and 1.72 eV along c.", "Up to 8 eV, the mean ε₂, smoothed, has a peak of 10 at 4.7 eV.", "Light of 589 nm lies above the direct gap, so the index there is the real part of a complex one, which we haven't tested and which can change fast with the wavelength. The mean index rises by 0.2445 from 656 to 486 nm, for an Abbe number of 9.3, which doesn't count, since the crystal absorbs at or near those wavelengths.", "Sunlight (AM1.5G) offers 33.6 mA/cm² above the band gap of 1.38 eV, of which a film 500 nm thick on a mirror, with no reflection at its front, absorbs 22.3. With only the radiative loss of a perfect absorber with that gap, a film's efficiency would be 22.1%.", "The remaining notes are on the crystal's structure and ground state.", "Learned potentials relaxed some other structures of this formula and put them higher, and DFT didn't calculate them, so one may still be lower.", "At its size, the gap in r²SCAN+rVV10 is typically 20 to 40% too narrow, by our tests, and can be under half the real one."]}, "run_times": {"this_property": ["HSE06 single point (28 atoms, 12 k-points): 13 s on 32 vCPUs (AMD EPYC).", "r²SCAN+rVV10 single point with independent-particle optics, 2 runs (28 atoms, 48 k-points): 35 s (1 k-point for the optics, 103 empty bands) and 12 min (193 empty bands) on 16 vCPUs (AMD EPYC).", "Together these used 3.6 vCPU-hours."]}}